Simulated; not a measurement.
{"property": "core-level binding energies and their shifts (XPS)", "surface": "bare Cu(111)", "species": "What this step leaves on the surface.", "step": "Dissociative adsorption, on bare Cu(111): InMe₃ dissociates at its bond to Me", "equation": "InMe₃ → InMe₂* + Me*", "notation": "A star marks what is bound to the surface. Me is methyl.", "molecules": ["InMe₃, trimethylindium (TMIn)"], "structure_from": "r²SCAN+rVV10 in our DFT code relaxed it, after a search with a learned potential. In that functional the step's energy is -1.77 eV, where a negative one is downhill. That doesn't show that the step occurs, and the product may have lower forms.", "series": ["Core levels after a step on several surfaces: InMe₃ dissociates at its bond to Me, changing the surface", "Core levels after a step on bare Cu(111): MMe₃ dissociates at its bond to Me, changing the central atom M"], "slab": "The slab was cut from the bulk crystal, with 4 atomic layers. The lowest 2 are held at the bulk's places. Here its cell has 64 Cu, In, 3 C and 9 H in all, on 0.88 nm², which makes 1.14 of the added species per nm².", "definition": "A binding energy is the energy that takes one electron out of that atom's core shell, with the other electrons relaxed and the nuclei held, as in the main line of an X-ray photoelectron spectrum (XPS). It counts from the Fermi level. For a shift from a gas, the clean face's work function is added. A shift is this line less the other, so that a positive one is a higher binding energy. Its initial-state part is the change in the depth of the shell's Kohn–Sham level without a hole, and its final-state part is the rest, which is negative where the hole is better screened. Satellites, multiplets and vibrations are left out.", "method": "Plane-wave PAW DFT in VASP 6.6.1, in r²SCAN, RPBE and PBEsol, all on that one structure, with a cutoff of 450 eV, real-space projectors, Gaussian smearing of 0.15 eV, a shifted 4×4 mesh, and the Coulomb kernel cut off across the vacuum. The PAW files are Cu, In_d, C and H. Each energy is the difference of two self-consistent total energies, with and without the hole (ΔSCF). The hole is spherical and has no spin, and the rest of the core is frozen. The runs have no spin. The electron goes to the Fermi level. Our own classical correction, for a charge and its mirror image with the calculated dipole, takes out the repulsion of the hole's periodic images. Charges are Bader's, from critic2, and count the hole's own. They're only a rough guide to a shift, since a hole makes its atom's basin swell, and the border between two atoms of one element moves easily. So a species' gain of Bader electrons overstates what the hole draws from the slab, most of all where its atom is bonded to the surface. A bond here is a distance within about 0.4 Å of the sum of two covalent radii.", "scale": "The calculation gives only differences, so each functional is made to match one measured line of each element, which no shift depends on: In 3d5/2 at 443.9 eV from the Fermi level in indium (as given by the X-Ray Data Booklet); C 1s at 290.84 eV in CH4 gas (as given by Wang and Chong, 2025); Cu 2p3/2 at 932.7 eV from the Fermi level in copper (as given by the X-Ray Data Booklet).", "known_errors": "Our lab check was on faces of metals, clean and with atoms or small molecules. r²SCAN missed 19 measured shifts of the substrate's own top atoms by 0.07 eV on average, or 20% of their mean size (RPBE by 0.06 eV and PBEsol by 0.06 eV), and by 0.1 at most, and had the right sign in 15 of the 15 of 0.2 eV or more. It missed 34 binding energies by 0.20 eV on average, or 0.05% (RPBE by 0.26 eV and PBEsol by 0.27 eV), and by 0.7 at most. In a change of those from one species or surface to another it missed by 0.29 eV, or 23% of the changes' mean size. That met our own marks. It had no case like this one, with such a species on this sort of substrate, so these values' errors may be larger. The scale of In is set in a metallic crystal, and carries over to other materials less well. On such scales r²SCAN's binding energies of gases were off from measurements by -0.1 to +0.1 eV for Sn, -1.2 to -0.3 eV for Ti, -1.1 to -0.3 eV for Cr, +0.3 to +0.4 eV for Fe and +0.2 to +0.9 eV for Co (at most 0.3%), and no other element was tested. A distance between such a line and another element's has that error too, and shifts between like compounds should be surer. On the molecules by which we chose the PAW files, r²SCAN's shifts differed on average from those of all-electron PySCF, whose whole core relaxes, by 0.04 eV for In (2%; 3 molecules; 0.08 eV in the final-state part alone), 0.05 eV for C (1%; 10 molecules; 0.03 eV in the final-state part alone) and 0.09 eV for Cu (16%; 3 molecules; 0.10 eV in the final-state part alone). In tests on Al, Cu or Ru, a line moved by 0.02 eV on average and 0.07 at most with the holes twice as far apart, at the same coverage (6 holes, in PBEsol); by 0.01 eV on average and 0.02 at most with a finer k-mesh (6 holes, in PBEsol); by 0.04 eV on average and 0.14 at most with a cutoff of 600 eV and exact projectors (6 holes, in r²SCAN). At the top of a tall species the holes' distance moved one by 0.11 eV. No thicker slab of a metal was tested. No shift of a surface species from a free molecule was checked against measurements, and such a one also has the error of the face's vacuum level. The lines are for this coverage, and include the field of the species in the other cells. In three PBEsol tests outside metals, a quarter of the coverage moved a line by 0.14 to 0.37 eV, or 14 to 27% of the species' change to the vacuum level. A line also depends on its structure: bonds 0.02 Å shorter moved one molecule's Hf 4f by 0.22 eV.", "substrate": {"about": "Its own lines are of a hole in a supercell of 64 atoms of the bulk crystal, at the slab's calculated lattice. The scales' crystals have lattices of their own, so even a pure metal's line can differ a little from the one that sets its scale.", "binding_energy_eV": {"Cu 2p3/2": {"r²SCAN": 932.8, "RPBE": 932.81, "PBEsol": 932.81}}, "clean_face's_work_function_eV": {"r²SCAN": 4.85, "RPBE": 4.61, "PBEsol": 4.92}, "work_function_with_the_species_in_r²SCAN_eV": 4.38}, "lines": [{"line": "In 3d5/2", "atom": "In1", "which_is": "In in C2H6In, bonded to 2 C, and to 3 Cu of the surface", "atoms_like_it_with_itself": 1, "bond_lengths_ang": {"C": [2.18, 2.19], "surface Cu": [2.65, 2.66, 2.84]}, "height_over_the_clean_face's_outermost_heavy_atom_ang": 2.3, "binding_energy_eV": {"r²SCAN": 443.67, "RPBE": 443.72, "PBEsol": 443.71}, "shifts": [{"from": "free InMe3's In bonded to 3 C", "eV": {"r²SCAN": -1.97, "RPBE": -2.07, "PBEsol": -1.88}, "initial-state_part_in_r²SCAN_eV": 0.94, "final-state_part_in_r²SCAN_eV": -2.91}], "in_r²SCAN": {"bader_charge_without_and_with_the_hole_e": [0.9, 0.94], "species'_gain_of_bader_electrons_with_the_hole": 0.93, "correction_for_the_hole's_images_already_included_eV": -0.01}}, {"line": "C 1s", "atom": "C2", "which_is": "C in CH3, bonded to 3 H, and to 3 Cu of the surface", "atoms_like_it_with_itself": 1, "bond_lengths_ang": {"H": [1.1, 1.1, 1.1], "surface Cu": [2.19, 2.21, 2.22]}, "height_over_the_clean_face's_outermost_heavy_atom_ang": 1.7, "binding_energy_eV": {"r²SCAN": 283.59, "RPBE": 283.7, "PBEsol": 283.74}, "shifts": [{"from": "free InMe3's C bonded to 3 H and In", "eV": {"r²SCAN": -0.91, "RPBE": -1.02, "PBEsol": -0.81}, "initial-state_part_in_r²SCAN_eV": 1.89, "final-state_part_in_r²SCAN_eV": -2.8}], "in_r²SCAN": {"bader_charge_without_and_with_the_hole_e": [-0.47, -1.2], "species'_gain_of_bader_electrons_with_the_hole": 0.67, "correction_for_the_hole's_images_already_included_eV": -0.01}}, {"line": "C 1s", "atom": "C3", "which_is": "C in C2H6In, bonded to 3 H and In", "atoms_like_it_with_itself": 2, "bond_lengths_ang": {"H": [1.09, 1.09, 1.09], "In": [2.18]}, "height_over_the_clean_face's_outermost_heavy_atom_ang": 3.4, "binding_energy_eV": {"r²SCAN": 283.04, "RPBE": 283.15, "PBEsol": 283.15}, "shifts": [{"from": "free InMe3's C bonded to 3 H and In", "eV": {"r²SCAN": -1.46, "RPBE": -1.57, "PBEsol": -1.4}, "initial-state_part_in_r²SCAN_eV": 0.72, "final-state_part_in_r²SCAN_eV": -2.18}], "in_r²SCAN": {"bader_charge_without_and_with_the_hole_e": [-0.37, -1.22], "species'_gain_of_bader_electrons_with_the_hole": 0.63, "range_of_the_like_atoms'_initial-state_shifts_from_this_one_eV": [0.0, 0.06], "correction_for_the_hole's_images_already_included_eV": -0.11}}, {"line": "Cu 2p3/2", "atom": "Cu4", "which_is": "surface Cu bonded to 9 Cu, and to C of the species", "atoms_like_it_with_itself": 3, "bond_lengths_ang": {"Cu": "2.49 to 2.55", "species C": [2.21]}, "height_over_the_clean_face's_outermost_heavy_atom_ang": 0.1, "binding_energy_eV": {"r²SCAN": 932.62, "RPBE": 932.64, "PBEsol": 932.65}, "shifts": [{"from": "the substrate's own line", "eV": {"r²SCAN": -0.18, "RPBE": -0.17, "PBEsol": -0.16}, "initial-state_part_in_r²SCAN_eV": -0.2, "final-state_part_in_r²SCAN_eV": 0.02}], "in_r²SCAN": {"bader_charge_without_and_with_the_hole_e": [0.12, 0.62], "range_of_the_like_atoms'_initial-state_shifts_from_this_one_eV": [-0.04, 0.03], "correction_for_the_hole's_images_already_included_eV": 0.0}}, {"line": "Cu 2p3/2", "atom": "Cu5", "which_is": "surface Cu bonded to 9 Cu, and to In of the species", "atoms_like_it_with_itself": 3, "bond_lengths_ang": {"Cu": "2.49 to 2.54", "species In": [2.66]}, "height_over_the_clean_face's_outermost_heavy_atom_ang": 0.0, "binding_energy_eV": {"r²SCAN": 932.74, "RPBE": 932.75, "PBEsol": 932.74}, "shifts": [{"from": "the substrate's own line", "eV": {"r²SCAN": -0.06, "RPBE": -0.06, "PBEsol": -0.07}, "initial-state_part_in_r²SCAN_eV": -0.08, "final-state_part_in_r²SCAN_eV": 0.02}], "in_r²SCAN": {"bader_charge_without_and_with_the_hole_e": [-0.07, 0.43], "range_of_the_like_atoms'_initial-state_shifts_from_this_one_eV": [-0.1, 0.03], "correction_for_the_hole's_images_already_included_eV": 0.0}}], "agreement_of_the_functionals": {"shifts_whose_sign_they_agree_on": 4, "shifts_whose_sign_they_disagree_on": 0, "other_shifts_within_0.1_eV_of_zero_in_one_or_more": 1, "their_mean_span": "0.12 eV, or 13% of the shifts' mean size"}, "clean_face's_top_atoms'_binding_energies_in_r²SCAN_eV": ["Cu bonded to 9 Cu, 0.0 Å deep: 932.48", "Cu bonded to 12 Cu, 2.0 Å deep: 932.77"], "structure": {"about": "In Å, with z along the outward normal. The atoms with lines are numbered, and the rest of the species and the slab's nearest atoms follow.", "cell_ang": [[10.07, 0.0, 0.0], [-5.035, 8.721, 0.0], [0.0, 0.0, 21.0]], "atoms": ["In1 0.00 0.00 0.00", "C2 -0.20 -4.55 -0.54", "C3 -1.23 1.42 1.12", "Cu4 -1.46 -5.24 -2.21", "Cu5 1.05 -0.88 -2.28", "C 1.21 -1.37 1.20", "H 0.58 -1.86 1.94", "H 1.97 -0.77 1.71", "H 1.72 -2.12 0.59", "H 0.69 -5.06 -0.12", "H -1.07 -5.07 -0.12", "H -0.20 -3.54 -0.10", "H -1.08 1.29 2.19", "H -0.96 2.44 0.83", "H -2.28 1.25 0.86", "Cu 1.03 -5.23 -2.22", "Cu -0.22 -3.08 -2.20", "Cu 1.03 -2.34 -4.30", "Cu 2.30 -0.16 -4.32", "Cu 2.29 1.29 -2.26", "Cu -1.46 -0.87 -2.27", "Cu -0.21 -0.15 -4.35", "Cu 3.57 -0.88 -2.29", "Cu -0.21 1.31 -2.30", "Cu -3.99 -5.24 -2.29", "Cu 2.34 -3.05 -2.31", "Cu -1.48 -6.68 -4.29", "Cu -2.71 -4.52 -4.30", "Cu -0.21 -4.51 -4.32", "Cu -0.22 -7.46 -2.30", "Cu -2.76 -3.04 -2.29", "Cu 2.30 -7.42 -2.29", "Cu 3.57 -5.24 -2.30", "Cu -1.46 -2.34 -4.30", "Cu 1.05 2.02 -4.32", "Cu 3.57 -2.33 -4.33", "Cu 1.04 -6.68 -4.30"]}, "run_times": ["the ground state of a slab in VASP, in PBEsol and then RPBE and then r²SCAN (77 atoms): 2,084 s on 16 vCPUs (Intel Xeon).", "a core hole of a slab in VASP, in PBEsol and then RPBE and then r²SCAN, 5 runs (77 atoms): 1,650 to 2,588 s each on 16 vCPUs (AMD EPYC, Intel Xeon)."]}